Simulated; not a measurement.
{"formula": "Ag2CdSnS4", "space_group": "Pc", "property": "band gap", "method": {"name": "HSE06, without phonons or spin–orbit coupling, but for the values that name the coupling", "program": "dft", "known_error": "In our tests on 80 compounds of Cu or Ag, HSE06 missed the measured gap by 0.35 eV on average, and was usually too narrow."}, "notes": ["The change that spin–orbit coupling makes to the gap is from HSE06 made self-consistent with it."], "values": {"band_gap_eV": 1.58, "gap_type": "direct", "valence_top_at": "Γ", "conduction_bottom_at": "Γ", "least_direct_gap_eV": 1.58, "band_gap_with_spin_orbit_eV": 1.57, "least_direct_gap_with_spin_orbit_eV": 1.57}, "structure": {"cell": {"a": 6.728, "b": 7.04, "c": 10.606, "beta": 129.48}, "sites": [["Ag", "2a", 0, 0.1572, 0], ["Ag", "2a", 0.2645, 0.3289, 0.7529], ["Cd", "2a", 0.7484, 0.3238, 0.2454], ["Sn", "2a", 0.4995, 0.1747, 0.4987], ["S", "2a", 0.1365, 0.3309, 0.2557], ["S", "2a", 0.3747, 0.1468, 0.997], ["S", "2a", 0.6279, 0.333, 0.7424], ["S", "2a", 0.8595, 0.178, 0.5009]], "relaxed_in": "r²SCAN+rVV10", "starting_structure": "a calculated one from the Open Quantum Materials Database"}, "ground_state": {"method": "r²SCAN+rVV10", "program": "dft", "energy_above_hull_meV_per_atom": 6, "band_gap_eV": 0.89, "band_gap_with_spin_orbit_eV": 0.87, "magnetic_order": "none"}, "run_times": {"this_property": ["HSE06 single point (16 atoms, 54 k-points): 93 s on 32 vCPUs (AMD EPYC).", "HSE06 single point (16 atoms, 12 k-points): 54 s on 16 vCPUs (AMD EPYC).", "HSE06+SOC single point (16 atoms, 12 k-points): 4.9 min on 16 vCPUs (AMD EPYC).", "Together these used 2.4 vCPU-hours."]}}